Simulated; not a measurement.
{"formula": "MnIr4Ga3", "space_group": "Pmmm", "property": "orbital make-up of the electronic states", "method": {"name": "r²SCAN, with Löwdin's projections of the states", "program": "our DFT code", "known_error": "In our tests on 61 crystals, our DFT code and VASP agreed within 0.05 eV on a centre and 1 point on a share nine times in ten, but another choice of orbitals often changes a share by 10 to 60% of itself, and typically moves a centre by 0.1 eV, or by 0.3 for an early metal's d and 0.7 for a metal's p."}, "notes": ["Our DFT code projects the states on free atoms' orbitals, made orthogonal by Löwdin's method, and our own script averages over energy, so counts and shares are approximate.", "A shell's centre is the mean energy of the middle 80% of its filled states, over all its element's atoms, and its marks are the means around their 10% and 90% points. Its count includes its share of the bonds, so a formally empty shell has one too.", "Energies are from the Fermi level, and states are counted down to −12 eV, or −17 for Ga 4s and Ga 4p. A shell may have gaps between its marks, so its centre is a mean and needn't be a level. Weight in a distant band can pull a mark far out, and the centre too.", "Densities of states are of both spins, and are converged to about 5%, except beside narrow peaks and in dips. Those at the Fermi level are averaged over about 0.1 eV, so beside a steep edge they take in its tail.", "The rest of the states lies in shells that aren't named, such as most elements' outer s, or in no orbital, as between the atoms. Most metals' empty p shells aren't projected on, so their neighbours' counts and shares take in part of that weight.", "These states are calculated without spin–orbit coupling, which would split Ir 5d.", "The remaining notes are on the crystal's structure and ground state.", "r²SCAN can give a metal moments that are too large, or that the real one lacks, and can choose the wrong order."], "structure": {"cell": {"a": 3.027, "b": 4.285, "c": 8.553}, "sites": [["Mn", "1a", 0, 0, 0], ["Ir", "1f", 0.5, 0.5, 0], ["Ir", "1h", 0.5, 0.5, 0.5], ["Ir", "2s", 0.5, 0, 0.2573], ["Ga", "1c", 0, 0, 0.5], ["Ga", "2r", 0, 0.5, 0.2448]], "relaxed_in": "r²SCAN", "starting_structure": "a calculated one from the Alexandria database"}, "values": {"filled_shells": {"Mn 3d": {"electrons_per_atom": 5.5, "centre_eV": -2.95, "lower_mark_eV": -5.3, "upper_mark_eV": -1.0}, "Ir 5d": {"electrons_per_atom": 8.1, "centre_eV": -3.41, "lower_mark_eV": -6.1, "upper_mark_eV": -1.4}, "Ga 4s": {"electrons_per_atom": 1.0, "centre_eV": -8.52, "lower_mark_eV": -11.0, "upper_mark_eV": -4.7}, "Ga 4p": {"electrons_per_atom": 2.2, "centre_eV": -5.24, "lower_mark_eV": -9.3, "upper_mark_eV": -2.0}}, "states_at_the_fermi_level_per_eV_per_atom": 0.19, "mean_states_per_eV_per_atom_in_ranges_from_the_fermi_level": {"−1.5 to 0 eV": 0.45, "−0.3 to 0 eV": 0.22, "0 to 0.3 eV": 0.18, "0 to 1.5 eV": 0.45}, "shares_at_the_fermi_level_percent": {"Ir 5d": 67, "Mn 3d": 13, "Ga 4p": 11, "Ga 4s": 1, "the rest": 8}, "states_at_the_fermi_level_per_eV_per_atom_of_its_element": {"Mn 3d": 0.19, "Ir 5d": 0.25, "Ga 4s": 0.006, "Ga 4p": 0.053}}, "ground_state": {"method": "r²SCAN", "program": "our DFT code", "energy_above_hull_meV_per_atom": 9, "magnetic_order": "antiferromagnetic"}, "notes_on_the_results": {"notes": ["Within 1.5 eV of the Fermi level the density of states, per eV and atom and averaged over about 0.1 eV, is highest (1.00) at the lower end of that range. Within 1.5 eV of the Fermi level it is lowest (0.18) at +0.15 eV.", "The remaining notes are on the crystal's structure and ground state.", "The crystal lies 9 meV per atom above another structure of this formula, one built by analogy with a form of MnRu₄Ga₃, in space group I4/mmm."]}, "run_times": {"this_property": ["Our DFT code, r²SCAN single point with density of states (32 atoms, 300 k-points, 1,408-point k-mesh for the density of states, spin-polarised): 12 min on 16 vCPUs (AMD EPYC)."]}}